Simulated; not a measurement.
{"formula": "K2PuHfO6", "space_group": "Fm-3m", "property": "electric field gradients and quadrupole couplings", "method": {"name": "r²SCAN+U (U = 1 eV on Pu)", "program": "dft", "known_error": "In our tests on 74 crystals, none a known magnet or with a U, 83 quadrupole couplings lay typically 10% from the measured ones, but small ones can be far off, and in four salts with nearly degenerate d orbitals Fe's Mössbauer splittings were mostly 1.6 to 3 times too large."}, "notes": ["The gradients are for atoms at rest. Vzz is the tensor's principal value of largest size. A coupling is the size of eQVzz/h, for the isotope's tabulated quadrupole moment Q (Stone, IAEA, INDC(NDS)-0833, 2021).", "Spin–orbit coupling is left out, which can move the gradients at and beside Pu and Hf. In our tests it moved some heavy elements' by next to nothing, and Bi's in Bi₂Se₃ by over half.", "The gradients are those of the magnetic state, whose order, uneven filling of the orbitals or slight distortion can give a site a gradient or an asymmetry that the structure's symmetry forbids. Where it makes a site's atoms differ, the largest is given. An NQR line leaves out the hyperfine field of that order, which would split it.", "The remaining notes are on the crystal's structure and ground state.", "r²SCAN+U can choose the wrong magnetic order, or give one to a crystal that really has none."], "caution": "The crystal's structure or ground state is in some doubt; see the notes after the results.", "structure": {"cell": {"a": 8.301}, "sites": [["K", "8c", 0.25, 0.25, 0.25], ["Pu", "4a", 0, 0, 0], ["Hf", "4b", 0.5, 0.5, 0.5], ["O", "24e", 0.2493, 0, 0]], "relaxed_in": "r²SCAN+U (U = 1 eV on Pu)", "starting_structure": "a calculated one from the Alexandria database"}, "values": {"sites": {"K": {"Vzz_1e21_V_per_m2": 0.156, "asymmetry": 0.0, "isotope": "39K", "quadrupole_coupling_size_MHz": 0.227, "highest_NQR_line_MHz": 0.114}, "Pu": {"Vzz_1e21_V_per_m2": null}, "Hf": {"Vzz_1e21_V_per_m2": 0.5, "asymmetry": 0.0, "isotope": "177Hf", "quadrupole_coupling_size_MHz": 40.5, "highest_NQR_line_MHz": 8.68}, "O": {"Vzz_1e21_V_per_m2": 4.13, "asymmetry": 0.44, "Vzz_axis": "along ⟨100⟩ (along its bonds to Hf and Pu)", "isotope": "17O", "quadrupole_coupling_size_MHz": 2.56, "highest_NQR_line_MHz": 0.74}}}, "ground_state": {"method": "r²SCAN+U", "program": "dft", "energy_above_hull_meV_per_atom": 33, "magnetic_order": "antiferromagnetic"}, "notes_on_the_results": {"notes": ["In 10²¹ V/m², Vzz comes out as +8.64 (asymmetry 0.00) at Pu. That isn't given as a value, since the f shell may be partly filled, and this calculation can't be relied on for which of its orbitals are filled.", "By Löwdin's projections, O's p orbital along the axis of Vzz holds 1.53 electrons, and the two across it 1.67 each on average. These counts move charge from anions to cations, so they compare only between sites with like neighbours, and to about 0.03 electron. In our tests an imbalance of under 0.2 electron followed the gradient poorly.", "The remaining notes are on the crystal's structure and ground state.", "The ground state's moments on plutonium are the spins alone, without the orbital moments that spin–orbit coupling brings. The real moments on plutonium, and their order, may be quite different, or they may vanish.", "An order of the f orbitals strains the crystal by up to 0.5%, which is averaged out in the structure that is given.", "The electrons with a U may settle in several states, and this is the lowest that a search found in this cell."]}, "run_times": {"this_property": ["r²SCAN+U single point with electric field gradients (20 atoms, 200 k-points, spin-polarised): 45 s on 16 vCPUs (Intel Xeon).", "r²SCAN+U single point (20 atoms, 200 k-points, spin-polarised): 28 s on 16 vCPUs (Intel Xeon).", "Together these used 19 vCPU-minutes."]}}